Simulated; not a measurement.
{"formula": "BaAg5Al2", "space_group": "Immm", "property": "plasma frequency and Fermi velocity", "method": {"name": "r²SCAN", "program": "The DFT code and BoltzTraP2 26.3.1", "known_error": "In our tests on 28 metals, its plasma frequencies missed the measured ones by 13% in the median and were mostly too high, most of all in the magnets Fe and FeSn, at 1.7 and 2.6 times the measured."}, "notes": ["BoltzTraP2 interpolated the bands from 1268 irreducible k-points. The sums over the Fermi surface are at 300 K, without spin–orbit coupling. The plasma frequency is Drude's, unscreened. All electrons are taken to have one mean free path λ, which isn't calculated. Correlations that make electrons heavier are left out."], "structure": {"cell": {"a": 4.312, "b": 7.48, "c": 10.742}, "sites": [["Ba", "2a", 0, 0, 0], ["Ag", "2d", 0.5, 0, 0.5], ["Ag", "8l", 0, 0.1862, 0.3495], ["Al", "4j", 0.5, 0, 0.258]], "relaxed_in": "r²SCAN", "starting_structure": "a calculated one from the Alexandria database"}, "values": {"plasma_frequency_eV": 5.03, "rms_fermi_velocity_1e5_m_per_s": 7.18, "resistivity_times_mean_free_path_1e-16_ohm_m2": 14.8, "lowest_plasma_frequency_eV": 3.66, "highest_plasma_frequency_eV": 6.01, "resistivity_times_mean_free_path_along_best_axis_1e-16_ohm_m2": 10.9, "resistivity_times_mean_free_path_along_worst_axis_1e-16_ohm_m2": 25.2}, "ground_state": {"method": "r²SCAN", "program": "dft", "energy_above_hull_meV_per_atom": 111, "magnetic_order": "none"}, "notes_on_the_results": {"notes": ["The plasma frequency is 6.01 eV along a, 5.14 along b and 3.66 along c, with a root mean square of 5.03. On their own k-mesh, these sums have 0.41 states per eV and atom at the Fermi level.", "The resistivity times λ is 10.9 × 10⁻¹⁶ Ω m² along a, 14.1 along b and 25.2 along c, with a harmonic mean of 14.8."]}, "run_times": {"this_property": ["r²SCAN single point with band energies (8 atoms, 288 k-points, bands at 98 k-points): 14 s on 4 vCPUs (AMD EPYC).", "r²SCAN single point with band energies, 6 runs (8 atoms, 288 k-points): from 11 s (bands at 200 k-points) to 38 s (bands at 1,268 k-points) on 16 vCPUs, summing to 2.3 min.", "BoltzTraP2, band interpolation and Boltzmann transport, 4 runs (8 atoms, 6 bands): from 8 s (98 irreducible k-points) to 13 s (1,268 irreducible k-points) on 4 vCPUs (AMD EPYC), summing to 39 s.", "Together these used 40 vCPU-minutes."]}}